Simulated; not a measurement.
{"series": "Exchange of acac in M(acac)(CO)2 with NH3, in the gas", "what_changes": "the central atom, M", "about": "These values are gathered from the members' own records, and the series may have further members that aren't given here. A pair of members is compared in the methods that have both. The methods disagree on it if two put it in opposite orders, each by more than any stated margin, and it's otherwise too close to tell if one is within that margin. Signs are counted likewise. A percentage is null where the mean size is within the margin. Agreement between methods doesn't show that they're right.", "quantities": [{"quantity": "the reaction's enthalpy at 298 K, in kJ/mol", "methods_and_checks": ["Single points, in Gaussian bases, on PBE0-D3(BJ) structures, with shared vibrational and spin–orbit terms. CCSD(T) is in a triple-zeta basis, with MP2's correction to quadruple zeta. A member may never have been made. The check that follows covers only the members that are marked as within it. On 30 measured exchange enthalpies (nearly all the mean, per ligand, of replacing all of a centre's halides, methyls or hydrides with HF or water), ωB97M-V is off by a mean of 5 kJ/mol (11%), and passes the marks that were set beforehand."], "members": [{"member": "Co(acac)(CO)2", "note": "The methods disagree on the spin of Co(acac)(CO)2: the singlet is lower in r²SCAN-D4 and ωB97M(2). Every value is for the triplet. The methods disagree on the spin of Co(NH2)(CO)2: the broken-symmetry singlet (a mixture of spins, with ⟨S²⟩ = 0.35 in ωB97M-V) is lower in r²SCAN-D4 and ωB97M(2). Every value is for the triplet. CCSD(T) is unsure for Co(NH2)(CO)2, whose T1 diagnostic is 0.043.", "ωB97M-V": 138.1, "PBE0-D3(BJ)": 128.5, "r²SCAN-D4": 135.7, "ωB97M(2)": 143.2, "CCSD(T)": 148.2}, {"member": "Ir(acac)(CO)2", "ωB97M-V": 138.3, "PBE0-D3(BJ)": 125.1, "r²SCAN-D4": 129.1, "ωB97M(2)": 145.4, "CCSD(T)": 139.0}], "agreement": {"margin": 4.0, "all methods": {"on_each_member's_sign": {"agree": 2, "disagree": 0}, "on_each_pair's_order": {"agree": 0, "disagree": 0, "too_close_to_tell": 1}}, "PBE0-D3(BJ) against ωB97M-V": {"on_each_member's_sign": {"agree": 2, "disagree": 0}, "on_each_pair's_order": {"agree": 0, "disagree": 0, "too_close_to_tell": 1}, "mean_difference": -11.4, "mean_absolute_difference_as_percent_of_the_mean_size": 8.2, "mean_absolute_difference_in_changes_between_members_as_percent_of_their_mean_size": null}, "r²SCAN-D4 against ωB97M-V": {"on_each_member's_sign": {"agree": 2, "disagree": 0}, "on_each_pair's_order": {"agree": 0, "disagree": 0, "too_close_to_tell": 1}, "mean_difference": -5.8, "mean_absolute_difference_as_percent_of_the_mean_size": 4.2, "mean_absolute_difference_in_changes_between_members_as_percent_of_their_mean_size": null}, "ωB97M(2) against ωB97M-V": {"on_each_member's_sign": {"agree": 2, "disagree": 0}, "on_each_pair's_order": {"agree": 0, "disagree": 0, "too_close_to_tell": 1}, "mean_difference": 6.1, "mean_absolute_difference_as_percent_of_the_mean_size": 4.4, "mean_absolute_difference_in_changes_between_members_as_percent_of_their_mean_size": null}, "CCSD(T) against ωB97M-V": {"on_each_member's_sign": {"agree": 2, "disagree": 0}, "on_each_pair's_order": {"agree": 0, "disagree": 0, "too_close_to_tell": 1}, "mean_difference": 5.4, "mean_absolute_difference_as_percent_of_the_mean_size": 3.9, "mean_absolute_difference_in_changes_between_members_as_percent_of_their_mean_size": null}}}]}